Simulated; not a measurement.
{"formula": "CaNi2CuGa4", "space_group": "R-3m", "property": "orbital make-up of the electronic states", "method": {"name": "r²SCAN, with Löwdin's projections of the states", "program": "our DFT code", "known_error": "In our tests on 61 crystals, our DFT code and VASP agreed within 0.05 eV on a centre and 1 point on a share nine times in ten, but another choice of orbitals often changes a share by 10 to 60% of itself, and typically moves a centre by 0.1 eV, or by 0.3 for an early metal's d and 0.7 for a metal's p."}, "notes": ["Our DFT code projects the states on free atoms' orbitals, made orthogonal by Löwdin's method, and our own script averages over energy, so counts and shares are approximate.", "A shell's centre is the mean energy of the middle 80% of its filled states, over all its element's atoms, and its marks are the means around their 10% and 90% points. Its count includes its share of the bonds, so a formally empty shell has one too.", "Energies are from the Fermi level, and states are counted down to −12 eV, or −17 for Ga 4s and Ga 4p. A shell may have gaps between its marks, so its centre is a mean and needn't be a level. Weight in a distant band can pull a mark far out, and the centre too.", "Densities of states are of both spins, and are converged to about 5%, except beside narrow peaks and in dips. Those at the Fermi level are averaged over about 0.1 eV, so beside a steep edge they take in its tail.", "The rest of the states lies in shells that aren't named, such as most elements' outer s, or in no orbital, as between the atoms. Most metals' empty p shells aren't projected on, so their neighbours' counts and shares take in part of that weight.", "The empty d shell of Ca is projected on for the shares, and not for the counts.", "The d shell of Ca is wide enough to take in part of the neighbours' states, so its weight at the Fermi level can be too high."], "values": {"filled_shells": {"Ni 3d": {"electrons_per_atom": 8.9, "centre_eV": -1.98, "lower_mark_eV": -3.5, "upper_mark_eV": -0.9}, "Cu 3d": {"electrons_per_atom": 9.7, "centre_eV": -3.89, "lower_mark_eV": -5.2, "upper_mark_eV": -2.6}, "Ga 4s": {"electrons_per_atom": 1.2, "centre_eV": -6.67, "lower_mark_eV": -10.0, "upper_mark_eV": -2.1}, "Ga 4p": {"electrons_per_atom": 2.5, "centre_eV": -3.6, "lower_mark_eV": -8.3, "upper_mark_eV": -0.7}}, "states_at_the_fermi_level_per_eV_per_atom": 0.39, "mean_states_per_eV_per_atom_in_ranges_from_the_fermi_level": {"−1.5 to 0 eV": 0.54, "−0.3 to 0 eV": 0.39, "0 to 0.3 eV": 0.44, "0 to 1.5 eV": 0.29}, "shares_at_the_fermi_level_percent": {"Ga 4p": 44, "Ni 3d": 31, "Ca 3d": 10, "Ga 4s": 5, "Cu 3d": 4, "the rest": 6}, "states_at_the_fermi_level_per_eV_per_atom_of_its_element": {"Ca 3d": 0.32, "Ni 3d": 0.48, "Cu 3d": 0.12, "Ga 4s": 0.042, "Ga 4p": 0.34}}, "structure": {"cell": {"a": 4.065, "c": 26.82}, "sites": [["Ca", "3a", 0, 0, 0], ["Ni", "6c", 0, 0, 0.2266], ["Cu", "3b", 0, 0, 0.5], ["Ga", "6c", 0, 0, 0.1297], ["Ga", "6c", 0, 0, 0.4064]], "relaxed_in": "r²SCAN", "starting_structure": "a calculated one from the Alexandria database"}, "ground_state": {"method": "r²SCAN", "program": "our DFT code", "energy_above_hull_meV_per_atom": 101, "magnetic_order": "none"}, "notes_on_the_results": {"notes": ["Within 1.5 eV of the Fermi level the density of states, per eV and atom and averaged over about 0.1 eV, is highest (0.97) at −0.85 eV. It stays above half of that from −2.73 to −0.58 eV, which reaches beyond those 1.5 eV. Within 1.5 eV of the Fermi level it is lowest (0.19) at the upper end of that range."]}, "run_times": {"this_property": ["Our DFT code, r²SCAN single point with density of states, 2 runs (8 atoms, 10×10×10 k-mesh, 19×19×19 k-mesh for the density of states): 35 to 36 s each on 16 vCPUs (AMD EPYC).", "Of these, the runs added for the analysis of the shells (methods run: r²SCAN) used 9.3 vCPU-minutes.", "Of these, the runs added for the analysis of the Fermi level (methods run: r²SCAN) used 9.6 vCPU-minutes.", "A calculation may also rest on runs that weren't added for it."]}}